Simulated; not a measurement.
{"formula": "Au3InGa7", "space_group": "R-3c", "property": "orbital make-up of the electronic states", "method": {"name": "r²SCAN, with Löwdin's projections of the states", "program": "our DFT code", "known_error": "In our tests on 61 crystals, our DFT code and VASP agreed within 0.05 eV on a centre and 1 point on a share nine times in ten, but another choice of orbitals often changes a share by 10 to 60% of itself, and typically moves a centre by 0.1 eV, or by 0.3 for an early metal's d and 0.7 for a metal's p."}, "notes": ["Our DFT code projects the states on free atoms' orbitals, made orthogonal by Löwdin's method, and our own script averages over energy, so counts and shares are approximate.", "A shell's centre is the mean energy of the middle 80% of its filled states, over all its element's atoms, and its marks are the means around their 10% and 90% points. Its count includes its share of the bonds, so a formally empty shell has one too.", "Energies are from the Fermi level, and states are counted down to −12 eV, or −17 for In 5s, In 5p, Ga 4s and Ga 4p. A shell may have gaps between its marks, so its centre is a mean and needn't be a level. Weight in a distant band can pull a mark far out, and the centre too.", "Densities of states are of both spins, and are converged to about 5%, except beside narrow peaks and in dips. Those at the Fermi level are averaged over about 0.1 eV, so beside a steep edge they take in its tail.", "The rest of the states lies in shells that aren't named, such as most elements' outer s, or in no orbital, as between the atoms. Most metals' empty p shells aren't projected on, so their neighbours' counts and shares take in part of that weight.", "These states are calculated without spin–orbit coupling, which would split Au 5d and In 5p."], "structure": {"cell": {"a": 8.26, "c": 21.029}, "sites": [["Au", "18e", 0.3151, 0, 0.25], ["In", "6b", 0, 0, 0], ["Ga", "6a", 0, 0, 0.25], ["Ga", "36f", 0.01, 0.2031, 0.1333]], "relaxed_in": "r²SCAN", "starting_structure": "a calculated one from the Alexandria database"}, "values": {"filled_shells": {"Au 5d": {"electrons_per_atom": 9.5, "centre_eV": -5.46, "lower_mark_eV": -6.7, "upper_mark_eV": -3.9}, "In 5s": {"electrons_per_atom": 1.5, "centre_eV": -3.6, "lower_mark_eV": -7.7, "upper_mark_eV": -0.8}, "In 5p": {"electrons_per_atom": 1.4, "centre_eV": -4.22, "lower_mark_eV": -9.3, "upper_mark_eV": -0.5}, "Ga 4s": {"electrons_per_atom": 1.2, "centre_eV": -5.89, "lower_mark_eV": -9.9, "upper_mark_eV": -1.2}, "Ga 4p": {"electrons_per_atom": 2.0, "centre_eV": -4.01, "lower_mark_eV": -8.7, "upper_mark_eV": -0.6}}, "states_at_the_fermi_level_per_eV_per_atom": 0.37, "mean_states_per_eV_per_atom_in_ranges_from_the_fermi_level": {"−1.5 to 0 eV": 0.39, "−0.3 to 0 eV": 0.36, "0 to 0.3 eV": 0.34, "0 to 1.5 eV": 0.28}, "shares_at_the_fermi_level_percent": {"Ga 4p": 59, "Ga 4s": 16, "In 5p": 7, "Au 5d": 5, "In 5s": 5, "the rest": 7}, "states_at_the_fermi_level_per_eV_per_atom_of_its_element": {"Au 5d": 0.075, "In 5s": 0.19, "In 5p": 0.31, "Ga 4s": 0.092, "Ga 4p": 0.35}}, "ground_state": {"method": "r²SCAN", "program": "our DFT code", "energy_above_hull_meV_per_atom": 83, "magnetic_order": "none"}, "notes_on_the_results": {"notes": ["Within 1.5 eV of the Fermi level the density of states, per eV and atom and averaged over about 0.1 eV, is highest (0.43) at −1.25 eV. Within 1.5 eV of the Fermi level it is lowest (0.16) at +0.75 eV."]}, "run_times": {"this_property": ["Our DFT code, r²SCAN single point with density of states (22 atoms, 6×6×6 k-mesh, 10×10×10 k-mesh for the density of states): 82 s on 16 vCPUs (Intel Xeon)."]}}